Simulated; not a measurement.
{"formula": "Ho2NiGe6", "space_group": "Amm2", "property": "plasma frequency and Fermi velocity", "method": {"name": "r²SCAN", "program": "Our DFT code and BoltzTraP2 26.3.1", "known_error": "In our tests on 28 metals, its plasma frequencies missed the measured ones by 13% in the median and were mostly too high, most of all in the magnets Fe and FeSn, at 1.7 and 2.6 times the measured."}, "notes": ["BoltzTraP2 interpolated the bands from 585 irreducible k-points. The sums over the Fermi surface are at 300 K, without spin–orbit coupling. The plasma frequency is Drude's, unscreened. All electrons are taken to have one mean free path λ, which isn't calculated. Correlations that make electrons heavier are left out.", "The remaining notes are on the crystal's structure and ground state.", "Ho is calculated as trivalent, with its 4f electrons held in the core, so their moment and levels are left out. Its PAW file is pslibrary's, regenerated with an added f projector that was set by agreement with VASP."], "structure": {"cell": {"a": 4.024, "b": 3.956, "c": 21.283}, "sites": [["Ho", "2a", 0, 0, 0], ["Ho", "2a", 0, 0, 0.3345], ["Ni", "2b", 0.5, 0, 0.5572], ["Ge", "2a", 0, 0, 0.6135], ["Ge", "2a", 0, 0, 0.7295], ["Ge", "2b", 0.5, 0, 0.1141], ["Ge", "2b", 0.5, 0, 0.2307], ["Ge", "2b", 0.5, 0, 0.4501], ["Ge", "2b", 0.5, 0, 0.8768]], "relaxed_in": "r²SCAN", "starting_structure": "a calculated one from the Materials Project"}, "values": {"plasma_frequency_eV": 4.11, "rms_fermi_velocity_1e5_m_per_s": 7.64, "resistivity_times_mean_free_path_1e-16_ohm_m2": 23.8, "lowest_plasma_frequency_eV": 2.37, "highest_plasma_frequency_eV": 4.99, "resistivity_times_mean_free_path_along_best_axis_1e-16_ohm_m2": 16.5, "resistivity_times_mean_free_path_along_worst_axis_1e-16_ohm_m2": 60.0}, "ground_state": {"method": "r²SCAN", "program": "our DFT code", "energy_above_hull_meV_per_atom": 20, "magnetic_order_without_4f_moments": "none"}, "notes_on_the_results": {"notes": ["The plasma frequency is 4.99 eV along b, 4.49 along a and 2.37 along c, with a root mean square of 4.11. On their own k-mesh, these sums have 0.21 states per eV and atom at the Fermi level.", "The resistivity times λ is 16.5 × 10⁻¹⁶ Ω m² along b, 20.5 along a and 60.0 along c, with a harmonic mean of 23.8."]}, "run_times": {"this_property": ["Our DFT code, r²SCAN single point with band energies (9 atoms, 280 k-points, bands at 96 k-points): 38 s on 4 vCPUs (AMD EPYC).", "Our DFT code, r²SCAN single point with band energies, 4 runs (9 atoms, 280 k-points): from 20 s (bands at 239 k-points) to 42 s (bands at 585 k-points) on 16 vCPUs (AMD EPYC), summing to 1.9 min.", "BoltzTraP2, band interpolation and Boltzmann transport, 3 runs (9 atoms, 4 bands): from 8 s (585 irreducible k-points) to 10 s (239 irreducible k-points) on 4 vCPUs (AMD EPYC), summing to 27 s.", "Together these used 35 vCPU-minutes."]}}